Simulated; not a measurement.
{"material": "MoSi₂N₄ on HfNCl", "family": "stacked monolayers of unlike semiconductors", "design": {"first": "HfNCl", "second": "MoSi2N4"}, "what": "The band offsets of one monolayer on another. The barrier for an electron is the second sheet's conduction edge less the first's, and for a hole the first's valence edge less the second's. Where a sheet's two faces are of different elements, the one named last faces the other sheet. A polar sheet's free structure may be given either way up. No sheet's stability was tested. Structures are Cartesian, in Å.", "method": "Each free sheet is relaxed in r²SCAN+rVV10 within its structure type, after a rough relaxation in PBEsol. Its band edges against the vacuum are HSE06's, with r²SCAN's shift by spin–orbit coupling. A slightly strained common cell, relaxed in r²SCAN+rVV10, adds the dipole that joining makes. It stands for a twisted or incommensurate stack, on which the spacing and binding depend. The sheets' mixing of states and screening of each other are left out, as are excitons, and an alloy is one ordered cell. All is in VASP, without spin polarisation.", "check_against_measurements": {"summary": "No barrier for electrons was scored against a measurement in this family. Five between dichalcogenides of Mo, W or Pt were missed by 0.07 eV on average (Baranowski 2017, Li 2021, Catanzaro 2023, Zhao 2024, Zhang 2025). The one that was found for another sheet, from MoS₂ into BN, is converted from two measurements for holes that disagree (Xing 2020, Huberich 2026), and the calculation is 1.3 eV under their mean. The barrier for holes failed its check, mostly through doubtful measurements that it missed by up to 2.8 eV, as from WSe₂ into SnS₂ (Zribi 2019). It was 0.4 to 0.5 eV too small into BN from three dichalcogenides (Ulstrup 2019, Sushko 2020, Magorrian 2022), and 0.4 too large from MoSe₂ into PbI₂ (Xiao 2020). From WS₂ into GaS it is 0.97 eV, against 0.58 for stoichiometric GaS and 0.92 for a sulphur-poor film (Lu 2021). The least change below is a guess from those misses. No binding energy was checked.", "properties": {"barrier for electrons": {"bar": "unchecked", "least_change_taken_as_resolved": "0.6 eV"}}, "failed": {"barrier for holes": "an error in a change of 1.12 eV, against a bar of 0.35 and 1.07 for predicting no change, mostly through three doubtful measurements among nine"}}, "first": {"name": "HfNCl", "formula": "HfNCl", "structure_type": "like β-ZrNCl", "edges_against_the_facing_vacuum_eV": {"r2SCAN": {"valence": -6.909, "conduction": -4.247}, "HSE06": {"valence": -7.413, "conduction": -4.01}, "HSE06_with_spin_orbit_shift": {"valence": -7.421, "conduction": -4.048}}, "edges_in_this_cell's_zone": ["0.06 Å⁻¹ from Γ", "K"], "gap_eV": 3.373, "least_direct_gap_eV": 3.602, "vacuum_rise_from_far_to_facing_side_eV": -0.0, "before_relaxing": {"symbols": ["Cl", "Hf", "N", "N", "Hf", "Cl"], "cell": [[3.62, 0.0, 0.0], [-1.81, 3.135012, 0.0], [0.0, 0.0, 20.081532]], "positions": [[1.81, 1.045004, 7.0], [0.0, 0.0, 8.740766], [-0.0, 2.090008, 9.190766], [0.0, 0.0, 10.890766], [-0.0, 2.090008, 11.340766], [1.81, 1.045004, 13.081532]]}, "relaxed": {"symbols": ["Cl", "Hf", "N", "N", "Hf", "Cl"], "cell": [[3.563949, 0.0, 0.0], [-1.781974, 3.08647, 0.0], [0.0, 0.0, 20.210818]], "positions": [[1.781974, 1.028823, 7.0], [0.0, -0.0, 8.801975], [0.0, 2.057647, 9.250031], [0.0, -0.0, 10.960787], [0.0, 2.057647, 11.408844], [1.781974, 1.028823, 13.210818]]}}, "second": {"name": "MoSi2N4", "formula": "MoSi2N4", "structure_type": "seven planes, like MoSi₂N₄", "edges_against_the_facing_vacuum_eV": {"r2SCAN": {"valence": -5.444, "conduction": -3.516}, "HSE06": {"valence": -5.892, "conduction": -3.493}, "HSE06_with_spin_orbit_shift": {"valence": -5.893, "conduction": -3.497}}, "edges_in_this_cell's_zone": ["Γ", "K"], "gap_eV": 2.396, "least_direct_gap_eV": 2.538, "vacuum_rise_from_far_to_facing_side_eV": -0.0, "before_relaxing": {"symbols": ["N", "Si", "N", "Mo", "N", "Si", "N"], "cell": [[2.9484, 0.0, 0.0], [-1.4742, 2.553389, 0.0], [0.0, 0.0, 21.283563]], "positions": [[1.4742, 0.85113, 7.0], [0.0, 1.70226, 7.643982], [0.0, 1.70226, 9.463982], [0.0, 0.0, 10.641782], [0.0, 1.70226, 11.819581], [0.0, 1.70226, 13.639581], [1.4742, 0.85113, 14.283563]]}, "relaxed": {"symbols": ["N", "Si", "N", "Mo", "N", "Si", "N"], "cell": [[2.891217, 0.0, 0.0], [-1.445609, 2.503867, 0.0], [0.0, 0.0, 20.957404]], "positions": [[1.445609, 0.834622, 7.0], [0.0, 1.669245, 7.495911], [0.0, 1.669245, 9.231317], [0.0, -0.0, 10.478702], [0.0, 1.669245, 11.726088], [0.0, 1.669245, 13.461494], [1.445609, 0.834622, 13.957404]]}}, "alignment": "type II, with electrons in HfNCl and holes in MoSi₂N₄, 1.79 eV apart", "barriers_from_first_into_second_eV": {"electron": 0.608, "hole": -1.585}, "stack": {"principal_strains": [[-0.0124, -0.0124], [0.0129, 0.0129]], "spacing_A": 3.251, "rigid_binding_meV_per_A2": 17.48, "rise_of_second_sheet_by_the_dipole_eV": 0.057, "before_relaxing": {"symbols": ["Cl", "Hf", "N", "N", "Hf", "Cl", "Cl", "Hf", "N", "N", "Hf", "Cl", "Cl", "Hf", "N", "N", "Hf", "Cl", "Cl", "Hf", "N", "N", "Hf", "Cl", "Cl", "Hf", "N", "N", "Hf", "Cl", "Cl", "Hf", "N", "N", "Hf", "Cl", "Cl", "Hf", "N", "N", "Hf", "Cl", "Cl", "Hf", "N", "N", "Hf", "Cl", "Cl", "Hf", "N", "N", "Hf", "Cl", "N", "Si", "N", "Mo", "N", "Si", "N", "N", "Si", "N", "Mo", "N", "Si", "N", "N", "Si", "N", "Mo", "N", "Si", "N", "N", "Si", "N", "Mo", "N", "Si", "N", "N", "Si", "N", "Mo", "N", "Si", "N", "N", "Si", "N", "Mo", "N", "Si", "N", "N", "Si", "N", "Mo", "N", "Si", "N", "N", "Si", "N", "Mo", "N", "Si", "N", "N", "Si", "N", "Mo", "N", "Si", "N", "N", "Si", "N", "Mo", "N", "Si", "N", "N", "Si", "N", "Mo", "N", "Si", "N", "N", "Si", "N", "Mo", "N", "Si", "N", "N", "Si", "N", "Mo", "N", "Si", "N"], "cell": [[10.558985, 0.0, 0.0], [-5.279492, 9.144349, 0.0], [0.0, 0.0, 30.300222]], "positions": [[1.75983, 1.016038, 7.0], [0.0, 0.0, 8.801975], [-0.0, 2.032078, 9.250031], [0.0, 0.0, 10.960787], [-0.0, 2.032078, 11.408844], [1.75983, 1.016038, 13.210818], [-1e-06, 4.064155, 7.0], [-1.759831, 3.048116, 8.801975], [-1.759831, 5.080194, 9.250031], [-1.759831, 3.048116, 10.960787], [-1.759831, 5.080194, 11.408844], [-1e-06, 4.064155, 13.210818], [-1.759831, 7.112271, 7.0], [-3.519661, 6.096233, 8.801975], [-3.519662, 8.128311, 9.250031], [-3.519661, 6.096233, 10.960787], [-3.519662, 8.128311, 11.408844], [-1.759831, 7.112271, 13.210818], [5.279492, 1.016038, 7.0], [3.519662, 0.0, 8.801975], [3.519661, 2.032078, 9.250031], [3.519662, 0.0, 10.960787], [3.519661, 2.032078, 11.408844], [5.279492, 1.016038, 13.210818], [3.519661, 4.064155, 7.0], [1.759831, 3.048116, 8.801975], [1.759831, 5.080194, 9.250031], [1.759831, 3.048116, 10.960787], [1.759831, 5.080194, 11.408844], [3.519661, 4.064155, 13.210818], [1.75983, 7.112271, 7.0], [0.0, 6.096233, 8.801975], [-0.0, 8.128311, 9.250031], [0.0, 6.096233, 10.960787], [-0.0, 8.128311, 11.408844], [1.75983, 7.112271, 13.210818], [8.799153, 1.016038, 7.0], [7.039323, 0.0, 8.801975], [7.039323, 2.032078, 9.250031], [7.039323, 0.0, 10.960787], [7.039323, 2.032078, 11.408844], [8.799153, 1.016038, 13.210818], [7.039323, 4.064155, 7.0], [5.279492, 3.048116, 8.801975], [5.279492, 5.080194, 9.250031], [5.279492, 3.048116, 10.960787], [5.279492, 5.080194, 11.408844], [7.039323, 4.064155, 13.210818], [5.279492, 7.112271, 7.0], [3.519662, 6.096233, 8.801975], [3.519661, 8.128311, 9.250031], [3.519662, 6.096233, 10.960787], [3.519661, 8.128311, 11.408844], [5.279492, 7.112271, 13.210818], [7.213951, 2.749176, 23.300222], [7.620066, 1.107882, 22.804311], [7.620066, 1.107882, 21.068905], [8.838411, 2.280234, 19.82152], [7.620066, 1.107882, 18.574134], [7.620066, 1.107882, 16.838728], [7.213951, 2.749176, 16.342818], [5.183377, 4.859411, 23.300222], [5.589492, 3.218116, 22.804311], [5.589492, 3.218116, 21.068905], [6.807837, 4.390469, 19.82152], [5.589492, 3.218116, 18.574134], [5.589492, 3.218116, 16.838728], [5.183377, 4.859411, 16.342818], [4.371148, 2.045765, 23.300222], [4.777262, 0.404471, 22.804311], [4.777262, 0.404471, 21.068905], [5.995607, 1.576823, 19.82152], [4.777262, 0.404471, 18.574134], [4.777262, 0.404471, 16.838728], [4.371148, 2.045765, 16.342818], [3.152803, 6.969645, 23.300222], [3.558918, 5.328351, 22.804311], [3.558918, 5.328351, 21.068905], [4.777263, 6.500703, 19.82152], [3.558918, 5.328351, 18.574134], [3.558918, 5.328351, 16.838728], [3.152803, 6.969645, 16.342818], [2.340574, 4.155999, 23.300222], [2.746688, 2.514705, 22.804311], [2.746688, 2.514705, 21.068905], [3.965033, 3.687057, 19.82152], [2.746688, 2.514705, 18.574134], [2.746688, 2.514705, 16.838728], [2.340574, 4.155999, 16.342818], [1.528344, 1.342353, 23.300222], [-3.345034, 8.845408, 22.804311], [-3.345034, 8.845408, 21.068905], [3.152804, 0.873411, 19.82152], [-3.345034, 8.845408, 18.574134], [-3.345034, 8.845408, 16.838728], [1.528344, 1.342353, 16.342818], [1.12223, 9.07988, 23.300222], [1.528344, 7.438585, 22.804311], [1.528344, 7.438585, 21.068905], [2.746689, 8.610938, 19.82152], [1.528344, 7.438585, 18.574134], [1.528344, 7.438585, 16.838728], [1.12223, 9.07988, 16.342818], [0.31, 6.266234, 23.300222], [0.716114, 4.624939, 22.804311], [0.716114, 4.624939, 21.068905], [1.934459, 5.797292, 19.82152], [0.716114, 4.624939, 18.574134], [0.716114, 4.624939, 16.838728], [0.31, 6.266234, 16.342818], [-0.50223, 3.452588, 23.300222], [-0.096115, 1.811293, 22.804311], [-0.096115, 1.811293, 21.068905], [1.12223, 2.983646, 19.82152], [-0.096115, 1.811293, 18.574134], [-0.096115, 1.811293, 16.838728], [-0.50223, 3.452588, 16.342818], [9.244525, 0.638942, 23.300222], [4.371148, 8.141997, 22.804311], [4.371148, 8.141997, 21.068905], [0.31, 0.17, 19.82152], [4.371148, 8.141997, 18.574134], [4.371148, 8.141997, 16.838728], [9.244525, 0.638942, 16.342818], [-1.720574, 8.376468, 23.300222], [-1.31446, 6.735174, 22.804311], [-1.31446, 6.735174, 21.068905], [-0.096115, 7.907526, 19.82152], [-1.31446, 6.735174, 18.574134], [-1.31446, 6.735174, 16.838728], [-1.720574, 8.376468, 16.342818], [-2.532804, 5.562822, 23.300222], [8.432296, 3.921528, 22.804311], [8.432296, 3.921528, 21.068905], [-0.908344, 5.09388, 19.82152], [8.432296, 3.921528, 18.574134], [8.432296, 3.921528, 16.838728], [-2.532804, 5.562822, 16.342818], [5.995607, 7.673057, 23.300222], [6.401722, 6.031762, 22.804311], [6.401722, 6.031762, 21.068905], [-2.938918, 7.204115, 19.82152], [6.401722, 6.031762, 18.574134], [6.401722, 6.031762, 16.838728], [5.995607, 7.673057, 16.342818]]}, "relaxed": {"symbols": ["Cl", "Hf", "N", "N", "Hf", "Cl", "Cl", "Hf", "N", "N", "Hf", "Cl", "Cl", "Hf", "N", "N", "Hf", "Cl", "Cl", "Hf", "N", "N", "Hf", "Cl", "Cl", "Hf", "N", "N", "Hf", "Cl", "Cl", "Hf", "N", "N", "Hf", "Cl", "Cl", "Hf", "N", "N", "Hf", "Cl", "Cl", "Hf", "N", "N", "Hf", "Cl", "Cl", "Hf", "N", "N", "Hf", "Cl", "N", "Si", "N", "Mo", "N", "Si", "N", "N", "Si", "N", "Mo", "N", "Si", "N", "N", "Si", "N", "Mo", "N", "Si", "N", "N", "Si", "N", "Mo", "N", "Si", "N", "N", "Si", "N", "Mo", "N", "Si", "N", "N", "Si", "N", "Mo", "N", "Si", "N", "N", "Si", "N", "Mo", "N", "Si", "N", "N", "Si", "N", "Mo", "N", "Si", "N", "N", "Si", "N", "Mo", "N", "Si", "N", "N", "Si", "N", "Mo", "N", "Si", "N", "N", "Si", "N", "Mo", "N", "Si", "N", "N", "Si", "N", "Mo", "N", "Si", "N", "N", "Si", "N", "Mo", "N", "Si", "N"], "cell": [[10.558985, 0.0, 0.0], [-5.279492, 9.144349, 0.0], [0.0, 0.0, 30.439373]], "positions": [[1.760583, 1.01649, 7.0], [-0.000121, -0.000221, 8.815815], [9e-06, 2.032338, 9.281875], [-0.000537, -0.000362, 10.995375], [-4.7e-05, 2.031854, 11.459896], [1.763208, 1.013371, 13.270382], [-4.7e-05, 4.064904, 7.001054], [8.799309, 3.048641, 8.816406], [-1.759504, 5.080613, 9.282182], [8.799558, 3.049042, 10.99585], [-1.760126, 5.081012, 11.462095], [0.004456, 4.06589, 13.27394], [-1.75911, 7.111806, 7.000938], [-3.519385, 6.09628, 8.816547], [-3.519428, 8.128339, 9.281797], [-3.519763, 6.096745, 10.995783], [-3.519814, 8.12879, 11.460978], [-1.761275, 7.109648, 13.278493], [5.279502, 1.016429, 7.000487], [3.520083, -0.000527, 8.816351], [3.519252, 2.031639, 9.281571], [3.520296, -0.00094, 10.995527], [3.520151, 2.031559, 11.46061], [5.278997, 1.017267, 13.278877], [3.519934, 4.063933, 7.000582], [1.759774, 3.048404, 8.816352], [1.759175, 5.080144, 9.282168], [1.760054, 3.047986, 10.995852], [1.759338, 5.079813, 11.462004], [3.524708, 4.062863, 13.278231], [1.759119, 7.111624, 7.000877], [-1.8e-05, 6.096347, 8.816814], [0.000143, 8.1278, 9.281985], [5e-05, 6.096749, 10.99599], [0.000433, 8.128381, 11.462607], [1.76024, 7.114914, 13.279354], [8.798485, 1.016467, 7.000051], [7.039137, -0.00049, 8.816357], [7.040171, 2.031721, 9.281549], [7.039245, -0.000575, 10.995435], [7.040063, 2.03182, 11.460995], [8.793933, 1.020265, 13.27217], [7.039152, 4.063675, 7.00056], [5.279669, 3.048048, 8.817123], [5.279408, 5.080704, 9.28162], [5.279983, 3.047811, 10.995009], [5.279149, 5.080202, 11.461552], [7.037002, 4.064618, 13.279166], [5.279595, 7.111363, 7.000018], [3.519132, 6.096095, 8.816515], [3.519402, 8.127958, 9.281758], [3.518717, 6.096085, 10.995702], [3.519502, 8.127818, 11.461332], [5.276211, 7.107964, 13.275539], [7.213011, 2.748508, 23.437437], [7.61978, 1.106969, 22.956273], [7.619733, 1.107079, 21.219072], [8.837789, 2.28004, 19.983289], [7.619449, 1.107128, 18.744674], [7.620448, 1.105538, 17.008095], [7.213261, 2.746034, 16.525291], [5.183552, 4.859638, 23.439072], [5.58871, 3.217956, 22.956777], [5.588729, 3.217939, 21.218952], [6.807231, 4.390305, 19.98193], [5.588782, 3.218083, 18.742885], [5.588224, 3.218167, 17.005472], [5.184278, 4.859764, 16.5209], [4.370443, 2.045633, 23.438938], [4.777595, 0.404248, 22.957012], [4.777225, 0.404134, 21.219344], [5.995447, 1.576519, 19.981778], [4.77806, 0.404526, 18.743036], [4.778028, 0.405196, 17.005114], [4.368839, 2.047508, 16.524498], [3.153374, 6.970101, 23.438198], [3.55957, 5.329113, 22.956385], [3.559295, 5.328274, 21.218947], [4.77799, 6.500198, 19.982055], [3.559777, 5.327954, 18.743634], [3.559838, 5.328524, 17.00574], [3.156345, 6.969098, 16.52461], [2.340543, 4.157047, 23.438725], [2.746577, 2.515401, 22.956885], [2.746866, 2.515668, 21.219482], [3.965189, 3.68735, 19.981838], [2.747102, 2.51653, 18.745438], [2.745554, 2.516945, 17.00915], [2.337808, 4.157058, 16.526657], [1.52838, 1.343507, 23.437927], [-3.344323, 8.846631, 22.957331], [-3.344246, 8.845811, 21.219415], [3.153415, 0.873918, 19.9824], [-3.343846, 8.846097, 18.745795], [-3.343716, 8.847824, 17.010076], [1.526816, 1.344855, 16.535954], [1.122445, 9.079311, 23.438697], [1.528995, 7.438032, 22.956793], [1.528598, 7.437914, 21.218699], [2.746771, 8.610054, 19.98193], [1.528472, 7.43725, 18.742763], [1.529211, 7.43691, 17.003973], [1.123574, 9.078535, 16.523728], [0.310124, 6.266608, 23.43911], [0.715752, 4.625317, 22.956818], [0.71569, 4.625729, 21.219022], [1.934522, 5.79709, 19.981334], [0.715011, 4.625658, 18.744525], [0.714071, 4.625017, 17.007303], [0.308372, 6.265392, 16.522282], [-0.503052, 3.453427, 23.437758], [-0.096315, 1.812263, 22.95644], [-0.096115, 1.811246, 21.219441], [1.121985, 2.98422, 19.982974], [-0.096449, 1.81128, 18.748195], [-0.097237, 1.811204, 17.01313], [-0.504675, 3.450029, 16.53175], [9.244712, 0.639569, 23.437393], [4.372001, 8.142237, 22.956653], [4.371622, 8.141465, 21.219307], [0.310378, 0.16981, 19.983522], [4.372507, 8.140584, 18.745804], [4.37345, 8.141052, 17.009503], [9.24665, 0.63689, 16.534821], [-1.72057, 8.376316, 23.439373], [-1.314105, 6.735274, 22.95672], [-1.314545, 6.735513, 21.219063], [-0.095902, 7.907183, 19.980912], [-1.315084, 6.735343, 18.742688], [-1.315108, 6.735465, 17.004132], [-1.720534, 8.379736, 16.525187], [-2.532859, 5.562841, 23.438543], [-2.128459, 3.921104, 22.956207], [-2.127746, 3.921655, 21.219165], [-0.909053, 5.094124, 19.981866], [-2.128607, 3.921336, 18.744427], [-2.129629, 3.920607, 17.007875], [-2.532786, 5.561729, 16.522536], [5.996096, 7.67336, 23.438222], [6.401724, 6.031503, 22.956875], [6.402326, 6.031627, 21.219435], [-2.938601, 7.204136, 19.98206], [6.402252, 6.031311, 18.743313], [6.403081, 6.032263, 17.005812], [5.999417, 7.675541, 16.529755]]}}, "run_times": ["r²SCAN+rVV10 relaxation of a free sheet in VASP, on 9×9 k-points (6 atoms): 499 s on 16 vCPUs (AMD EPYC).", "r²SCAN and HSE06 bands of a free sheet in VASP, on 18×18 k-points, 2 runs (6 to 7 atoms): 652 to 1,221 s each on 16 vCPUs (AMD EPYC).", "r²SCAN bands of a free sheet with spin–orbit coupling in VASP, on 36×36 k-points, 2 runs (6 to 7 atoms): 380 to 865 s each on 16 vCPUs (AMD EPYC).", "r²SCAN+rVV10 relaxation of a free sheet in VASP, on 11×11 k-points (7 atoms): 274 s on 16 vCPUs (AMD EPYC).", "r²SCAN+rVV10 search for the stack's spacing in VASP, on 2×2 k-points (145 atoms): 3,789 s on 60 vCPUs (AMD EPYC).", "r²SCAN+rVV10 relaxation of the stack in VASP, on 2×2 k-points (145 atoms): 2,443 s on 60 vCPUs (AMD EPYC).", "r²SCAN+rVV10 energy and dipole of the stack in VASP, on 2×2 k-points (145 atoms): 6,864 s on 60 vCPUs (AMD EPYC).", "r²SCAN+rVV10 energy and dipole of the stack's lower sheet in VASP, on 2×2 k-points (54 atoms): 612 s on 60 vCPUs (AMD EPYC).", "r²SCAN+rVV10 energy and dipole of the stack's upper sheet in VASP, on 2×2 k-points (91 atoms): 550 s on 60 vCPUs (Intel Xeon)."]}